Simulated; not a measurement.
{"formula": "FeRuS2", "space_group": "P-4m2", "property": "relaxed structure and formation energy", "method": {"name": "r²SCAN+rVV10", "program": "dft", "known_error": "On layered crystals in our tests, it missed measured formation enthalpies by 0.08 eV per atom and volumes by 1.9% on average. Its competing phases and elements may have used any of our builds. Put on one zero, their energies agreed within 0.13 meV per atom in nine of ten, but about one magnetic run in fifty ended in another state."}, "notes": ["A learned potential took the relaxation's first steps, and DFT finished it. No distortion of lower symmetry was looked for, except any that an order of spins or orbitals brings, so the crystal may be unstable against one.", "The hull is built from a list of measured and predicted phases of these elements, in the same method. Most of those were relaxed by a learned potential and then loosely by DFT, which in a few left the potential's cell as it was.", "In our tests the cohesive energies of 22 transition metals missed by 0.4 eV per atom on average, and a compound carries its elements' errors in proportion.", "Our list of phases has no other structure of this formula, so none was compared.", "r²SCAN+rVV10 can give a metal moments that are too large, or that the real one lacks, and can choose the wrong order.", "r²SCAN puts the magnetic metals Cr, Fe and Co too low in energy beside many of their compounds, so this crystal's energy above the hull may be too high."], "caution": "Some of these results are doubtful; see the notes after them.", "values": {"formation_energy_eV_per_atom": -0.365, "energy_above_hull_meV_per_atom": 190, "cohesive_energy_eV_per_atom": 4.81, "band_gap_eV": 0.0, "states_at_fermi_level_per_eV_per_atom": 0.08, "unenhanced_sommerfeld_coefficient_mJ_per_K2_per_mol_of_atoms": 0.19, "density_g_per_cm3": 5.25, "volume_Å3_per_atom": 17.48, "magnetic_order": "antiferromagnetic", "kind_of_order_is_decided_in_this_method": true, "net_moment_μB_per_formula_unit": 0.0, "dimensions_of_bonding": 2, "is_polar": false, "nearest_neighbours_Å": {"Fe–S": 2.27, "Ru–S": 2.27}, "neighbours": {"Fe": "4 S at 2.27 Å and 4 Ru at 2.67 Å [FeS₄ tetrahedron]", "Ru": "4 S at 2.27 Å and 4 Fe at 2.67 Å [RuS₄ tetrahedron]", "S": "2 Fe at 2.27 Å and 2 Ru at 2.27 Å"}, "shortest_distances_of_other_pairs_Å": {"Fe–Fe": 3.78, "Ru–Ru": 3.78}, "lowest_mixture_of_other_formulas": [{"formula": "RuS2", "space_group": "Pa-3", "share_of_atoms": 0.75, "formation_energy_eV_per_atom": -0.74, "structure_is_from": "the Materials Project"}, {"formula": "Fe", "share_of_atoms": 0.25}], "energy_above_that_mixture_meV_per_atom": 190}, "structure": {"cell": {"a": 3.779, "c": 4.896}, "sites": [["Fe", "1a", 0, 0, 0], ["Ru", "1b", 0.5, 0.5, 0], ["S", "2g", 0, 0.5, 0.2572]], "relaxed_in": "r²SCAN+rVV10", "before_relaxation": {"source": "a calculated one from the Alexandria database", "space_group": "P-4m2", "cell": {"a": 3.745, "c": 5.555}, "sites": [["Fe", "1a", 0, 0, 0], ["Ru", "1b", 0.5, 0.5, 0], ["S", "2g", 0, 0.5, 0.2253]]}}, "notes_on_the_results": {"notes": ["The states at the Fermi level are averaged over about 0.1 eV. Its bands overlap so little that this average may be what gives it most of them, so they and the Sommerfeld coefficient are only rough.", "Through its 4 S, Fe shares edges with 4 Ru, and corners with 4 Fe (Fe–S–Fe 113°). Through its 4 S, Ru shares edges with 4 Fe, and corners with 4 Ru (Ru–S–Ru 113°).", "The strongest bonds, judged by their lengths, form layers, and the shortest contact between those is S–S at 3.58 Å.", "The formation energy is relative to ferromagnetic bcc Fe, hcp Ru and orthorhombic S₈.", "It has no gap, as the valence and conduction bands overlap, by at least 0.07 eV.", "Its bands, in r²SCAN+rVV10, touch or overlap only slightly, and that functional can close a real gap."]}, "run_times": {"relaxation_and_ground_state": ["The learned potential PET-OMat, first guess at the structure, which DFT may not use (4 atoms): 12 s on 4 vCPUs (AMD EPYC).", "r²SCAN+rVV10 single point, 23 runs: from 8 s (4 atoms, 640 k-points, light settings) to 20 s (8 atoms, 400 k-points, spin-polarised, light settings) on 4 vCPUs (AMD EPYC), summing to 5.4 min.", "r²SCAN+rVV10 single point, 5 runs (spin-polarised, light settings): from 8 s (8 atoms, 320 k-points) to 12 s (16 atoms, 200 k-points) on 16 vCPUs (AMD EPYC), summing to 45 s.", "r²SCAN+rVV10 relaxation, 10 runs (spin-polarised): from 14 s (4 atoms, 490 k-points, 9 steps) to 46 s (16 atoms, 784 k-points, 3 steps) on 16 vCPUs (AMD EPYC), summing to 4.8 min.", "r²SCAN+rVV10 relaxation, 2 runs (4 atoms, 490 k-points, spin-polarised): 18 s (2 steps) and 27 s (7 steps) on 4 vCPUs (AMD EPYC).", "r²SCAN+rVV10 single point, 9 runs (4 atoms, spin-polarised, light settings): from 20 s (640 k-points) to 2.0 min (576 k-points) on 4 vCPUs (AMD EPYC), summing to 6.3 min.", "r²SCAN+rVV10 single point with band energies, 4 runs (8 atoms, 1,568 k-points, spin-polarised): from 20 s (bands at 38 k-points) to 44 s (bands at 488 k-points) on 16 vCPUs (AMD EPYC), summing to 1.9 min.", "Together these used 2.9 vCPU-hours."]}}